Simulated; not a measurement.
{"material": "PtTeS on ZrS₂", "family": "stacked monolayers of transition-metal dichalcogenides", "design": {"first": "ZrS2", "second": "PtTeS"}, "what": "The band offsets of one monolayer on another. The barrier for an electron is the second sheet's conduction edge less the first's, and for a hole the first's valence edge less the second's. Where a sheet's two faces are of different elements, the one named last faces the other sheet. A polar sheet's free structure may be given either way up. No sheet's stability was tested. Structures are Cartesian, in Å.", "method": "Each free sheet is relaxed in r²SCAN+rVV10 within its structure type, after a rough relaxation in PBEsol. Its band edges against the vacuum are HSE06's, with r²SCAN's shift by spin–orbit coupling. A slightly strained common cell, relaxed in r²SCAN+rVV10, adds the dipole that joining makes. It stands for a twisted or incommensurate stack, on which the spacing and binding depend. The sheets' mixing of states and screening of each other are left out, as are excitons, and an alloy is one ordered cell. All is in VASP, without spin polarisation.", "check_against_measurements": {"summary": "Five measured barriers for electrons, all between dichalcogenides of Mo, W or Pt, were missed by 0.07 eV on average, and the difference between two that share a sheet by 0.13 eV, against 0.29 for predicting no change. Three are differences of excitons' energies that neglect their binding, so are probably too small (Baranowski 2017, Catanzaro 2023, Zhao 2024), one is converted from a valence offset (Li 2021, with Goryca 2019's gaps), and the only one from tunnelling spectra was missed by 0.26 eV (Zhang 2025). No polar sheet, no sheet of Zr, Hf or Pd, and no gap or binding energy was checked.", "properties": {"barrier for electrons": {"bar": "missed, with only five measured junctions and four independent changes, where it asks for six of each (their error in a change was 0.13 eV, against 0.29 for predicting none)", "least_change_taken_as_resolved": "0.3 eV"}}, "failed": {"barrier for holes": "an error in a change of 1.12 eV, against a bar of 0.35 and 1.07 for predicting no change, mostly through three doubtful measurements among nine"}}, "caution": "Some of these results are doubtful; see the notes after them.", "first": {"name": "ZrS2", "formula": "ZrS2", "structure_type": "octahedra, like CdI₂", "edges_against_the_facing_vacuum_eV": {"r2SCAN": {"valence": -6.782, "conduction": -5.244}, "HSE06": {"valence": -7.099, "conduction": -5.074}, "HSE06_with_spin_orbit_shift": {"valence": -7.056, "conduction": -5.076}}, "edges_in_this_cell's_zone": ["Γ", "M"], "gap_eV": 1.981, "least_direct_gap_eV": 2.562, "vacuum_rise_from_far_to_facing_side_eV": -0.0, "before_relaxing": {"symbols": ["S", "Zr", "S"], "cell": [[3.6751, 0.0, 0.0], [-1.83755, 3.18273, 0.0], [0.0, 0.0, 16.900193]], "positions": [[-0.0, 2.12182, 7.0], [0.0, 0.0, 8.450097], [1.83755, 1.06091, 9.900193]]}, "relaxed": {"symbols": ["S", "Zr", "S"], "cell": [[3.678316, 0.0, 0.0], [-1.839158, 3.185515, 0.0], [0.0, 0.0, 16.88292]], "positions": [[-0.0, 2.123677, 7.0], [-0.0, 0.0, 8.44146], [1.839158, 1.061838, 9.88292]]}}, "second": {"name": "PtTeS", "formula": "PtTeS", "structure_type": "octahedra, like CdI₂", "edges_against_the_facing_vacuum_eV": {"r2SCAN": {"valence": -6.576, "conduction": -5.498}, "HSE06": {"valence": -6.78, "conduction": -5.339}, "HSE06_with_spin_orbit_shift": {"valence": -6.597, "conduction": -5.367}}, "edges_in_this_cell's_zone": ["Γ", "K"], "gap_eV": 1.23, "least_direct_gap_eV": 1.786, "vacuum_rise_from_far_to_facing_side_eV": 1.621, "before_relaxing": {"symbols": ["S", "Pt", "Te"], "cell": [[3.4463, 0.0, 0.0], [-1.72315, 2.984583, 0.0], [0.0, 0.0, 17.243592]], "positions": [[-0.0, 1.989722, 7.0], [0.0, 0.0, 8.359818], [1.72315, 0.994861, 10.243592]]}, "relaxed": {"symbols": ["S", "Pt", "Te"], "cell": [[3.755893, 0.0, 0.0], [-1.877947, 3.252699, 0.0], [0.0, 0.0, 16.6527]], "positions": [[-0.0, 2.168466, 7.0], [-0.0, 0.0, 8.208981], [1.877947, 1.084233, 9.6527]]}}, "alignment": "type I, with both carriers lowest in PtTeS", "barriers_from_first_into_second_eV": {"electron": -0.257, "hole": -0.494}, "stack": {"principal_strains": [[0.0106, 0.0106], [-0.0103, -0.0103]], "spacing_A": 3.264, "rigid_binding_meV_per_A2": 14.35, "rise_of_second_sheet_by_the_dipole_eV": 0.035, "before_relaxing": {"symbols": ["S", "Zr", "S", "S", "Zr", "S", "S", "Zr", "S", "S", "Zr", "S", "S", "Zr", "S", "S", "Zr", "S", "S", "Zr", "S", "S", "Pt", "Te", "S", "Pt", "Te", "S", "Pt", "Te", "S", "Pt", "Te", "S", "Pt", "Te", "S", "Pt", "Te", "S", "Pt", "Te"], "cell": [[9.835069, 0.0, 0.0], [-4.917534, 8.517421, 0.0], [0.0, 0.0, 22.93762]], "positions": [[4.215029, 0.811183, 7.0], [6.322544, 1.216774, 8.44146], [4.917535, 2.83914, 9.88292], [3.512524, 4.461506, 7.0], [5.62004, 4.867097, 8.44146], [4.21503, 6.489463, 9.88292], [0.702505, 2.027957, 7.0], [2.81002, 2.433549, 8.44146], [1.40501, 4.055915, 9.88292], [2.81002, 8.111829, 7.0], [0.0, 0.0, 8.44146], [8.43006, 1.622366, 9.88292], [-0.0, 5.67828, 7.0], [2.107515, 6.083872, 8.44146], [0.702505, 7.706238, 9.88292], [7.025049, 3.244732, 7.0], [-0.702505, 3.650323, 8.44146], [-2.107514, 5.272689, 9.88292], [-3.512525, 6.895055, 7.0], [-1.40501, 7.300646, 8.44146], [2.107515, 0.405592, 9.88292], [5.930039, 0.981183, 13.28492], [7.335049, 2.603549, 14.493901], [5.227534, 3.009141, 15.93762], [3.12002, 3.414732, 13.28492], [4.52503, 5.037097, 14.493901], [2.417514, 5.442689, 15.93762], [-2.50002, 8.281829, 13.28492], [3.822525, 1.386774, 14.493901], [1.715009, 1.792366, 15.93762], [0.31, 5.848281, 13.28492], [1.71501, 7.470646, 14.493901], [-0.392505, 7.876238, 15.93762], [-0.392505, 2.197957, 13.28492], [1.012505, 3.820323, 14.493901], [-1.09501, 4.225915, 15.93762], [3.822525, 7.065055, 13.28492], [0.31, 0.17, 14.493901], [8.037554, 0.575592, 15.93762], [6.632544, 4.631506, 13.28492], [-1.797515, 6.253872, 14.493901], [5.930039, 6.659464, 15.93762]]}, "relaxed": {"symbols": ["S", "Zr", "S", "S", "Zr", "S", "S", "Zr", "S", "S", "Zr", "S", "S", "Zr", "S", "S", "Zr", "S", "S", "Zr", "S", "S", "Pt", "Te", "S", "Pt", "Te", "S", "Pt", "Te", "S", "Pt", "Te", "S", "Pt", "Te", "S", "Pt", "Te", "S", "Pt", "Te"], "cell": [[9.835069, 0.0, 0.0], [-4.917534, 8.517421, 0.0], [0.0, 0.0, 22.811523]], "positions": [[4.217496, 0.811452, 7.000676], [6.32202, 1.215751, 8.427867], [4.918317, 2.839881, 9.856483], [3.510964, 4.458774, 7.0], [5.620794, 4.867167, 8.42838], [4.218967, 6.485461, 9.840841], [0.700135, 2.02991, 7.000135], [2.808796, 2.434796, 8.428351], [1.404013, 4.057955, 9.855481], [2.809323, 8.110428, 7.00059], [-0.00022, 0.00032, 8.430418], [8.425845, 1.618543, 9.848439], [0.000834, 5.678317, 7.001843], [2.107655, 6.0825, 8.428198], [0.700397, 7.704567, 9.854361], [7.024106, 3.246046, 7.000659], [-0.703008, 3.650974, 8.427939], [-2.102043, 5.273668, 9.850047], [-3.510746, 6.895564, 7.000632], [-1.404219, 7.300985, 8.428039], [2.104272, 0.411653, 9.840858], [5.932908, 0.981412, 13.109153], [7.335167, 2.602883, 14.336721], [5.227768, 3.009091, 15.807195], [3.117882, 3.416033, 13.109549], [4.525395, 5.036912, 14.337595], [2.417217, 5.443586, 15.811523], [-2.497124, 8.275537, 13.120944], [3.823896, 1.387235, 14.335756], [1.716248, 1.793361, 15.809363], [0.309256, 5.845944, 13.107565], [1.713651, 7.470652, 14.338111], [-0.393729, 7.87661, 15.809305], [-0.385669, 2.202266, 13.114152], [1.012908, 3.82103, 14.337728], [-1.094551, 4.224271, 15.811368], [3.817764, 7.070216, 13.121924], [0.309429, 0.170427, 14.33913], [8.036716, 0.57545, 15.809115], [6.629129, 4.629074, 13.113476], [-1.797279, 6.252421, 14.338755], [5.930009, 6.659294, 15.809557]]}}, "notes_on_the_results": {"warnings": ["One barrier is too near zero for this method to settle the type of alignment."]}, "run_times": ["r²SCAN+rVV10 relaxation of a free sheet in VASP, on 9×9 k-points (3 atoms): 298 s on 16 vCPUs (Intel Xeon).", "r²SCAN and HSE06 bands of a free sheet in VASP, on 12×12 k-points, 2 runs (3 atoms): 104 to 122 s each on 16 vCPUs (AMD EPYC, Intel Xeon).", "r²SCAN bands of a free sheet with spin–orbit coupling in VASP, on 24×24 k-points, 2 runs (3 atoms): 201 to 206 s each on 16 vCPUs (AMD EPYC, Intel Xeon).", "r²SCAN+rVV10 relaxation of a free sheet in VASP, on 8×8 k-points (3 atoms): 341 s on 16 vCPUs (Intel Xeon).", "r²SCAN+rVV10 search for the stack's spacing in VASP, on 3×3 k-points (42 atoms): 2,926 s on 16 vCPUs (AMD EPYC).", "r²SCAN+rVV10 relaxation of the stack in VASP, on 3×3 k-points (42 atoms): 1,156 s on 16 vCPUs (AMD EPYC).", "r²SCAN+rVV10 energy and dipole of the stack in VASP, on 3×3 k-points (42 atoms): 1,374 s on 16 vCPUs (AMD EPYC).", "r²SCAN+rVV10 energy and dipole of the stack's lower sheet in VASP, on 3×3 k-points (21 atoms): 256 s on 16 vCPUs (AMD EPYC).", "r²SCAN+rVV10 energy and dipole of the stack's upper sheet in VASP, on 3×3 k-points (21 atoms): 229 s on 16 vCPUs (AMD EPYC)."]}